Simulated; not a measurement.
{"formula": "HgRuF5", "space_group": "C2/c", "property": "refractive index and optical absorption", "method": {"name": "r²SCAN+rVV10 by independent particles, moved to HSE06's gap, without excitons, local fields, phonons or spin–orbit coupling", "program": "dft", "known_error": "We have no test on magnets, and in our tests on 54 other crystals with direct gaps over 1.2 eV, it missed the refractive index measured below the gap by 3% on average."}, "notes": ["Spin–orbit coupling, which is left out, may change the gap and this spectrum.", "The onsets share the error of HSE06's gap. In our one test on a magnet of a 4d or 5d metal HSE06's gap was about 2 eV wider than the measured one, and in 44 magnetic insulators of 3d metals it missed by 0.7 eV on average.", "The remaining notes are on the crystal's structure and ground state.", "Without a U, the gap in r²SCAN+rVV10 of a compound with moments on an open d shell can be several times too narrow.", "The magnetic orders were compared without spin–orbit coupling, which is strong on Ru, and can change which is lowest.", "r²SCAN+rVV10 can choose the wrong magnetic order, or give one to a crystal that really has none."], "caution": "Some of these results are doubtful; see the notes after them.", "values": {"refractive_index_at_long_wavelengths": 2.04, "electronic_permittivity": 4.2, "refractive_index_at_589_nm": 2.46, "refractive_index_at_589_nm_by_polarisation": {"at 6° from b": 1.94, "at 13° from c": 2.23, "at 25° from a": 3.17}, "birefringence_at_long_wavelengths": 0.558, "birefringence_at_589_nm": 1.231, "abbe_number": null, "onset_of_direct_absorption_at_1_per_μm_eV": 1.92, "onset_above_band_gap_eV": 0.22, "onset_of_direct_absorption_at_10_per_μm_eV": 2.04, "direct_absorption_at_589_nm_per_μm": 16, "efficiency_of_an_ideal_solar_cell_0.5_μm_thick_by_direct_absorption_percent": 22.2}, "structure": {"cell": {"a": 6.251, "b": 8.426, "c": 7.211, "beta": 100.96}, "sites": [["Hg", "4e", 0, 0.4023, 0.25], ["Ru", "4a", 0, 0, 0], ["F", "4e", 0, 0.1045, 0.25], ["F", "8f", 0.155, 0.1803, 0.6353], ["F", "8f", 0.1971, 0.4232, 0.9806]], "relaxed_in": "r²SCAN+rVV10", "starting_structure": "a calculated one from the Alexandria database"}, "ground_state": {"method": "r²SCAN+rVV10", "program": "dft", "energy_above_hull_meV_per_atom": 52, "magnetic_order": "antiferromagnetic", "kind_of_order_is_decided_in_this_method": false}, "notes_on_the_results": {"notes": ["Every transition is moved up by 1.32 eV, which makes the least direct gap 1.70 eV, as in HSE06. That is also its band gap.", "The transition across r²SCAN+rVV10's least direct gap is forbidden or nearly so: its Kane energy 2|p|²/m is under 0.01 eV. No transition at that point up to 3.0 eV higher has a mean Kane energy of 1 eV.", "Some polarisation reaches 1 per μm at 1.89 eV, and at 1.99 eV all of them do, a spread of 0.10 eV. The first polarisation lies at 33° from a and the last at 30° from c, 80° apart.", "Up to 9 eV, the mean ε₂, smoothed by 0.1 eV, has peaks of 3.1 at 2.1 eV, 2.7 at 2.7 eV and 3.3 at 3.3 eV.", "Light of 589 nm lies above the direct gap, so the index there is the real part of a complex one, which we haven't tested and which can change fast with the wavelength. The mean index doesn't rise from 656 nm to 486, where it is 2.48 and 2.38, so it has no Abbe number.", "The mean indices, the absorption, its onsets and the efficiency are from n and k averaged over the three principal polarisations, whose permittivities are the eigenvalues of the complex tensor. The electronic permittivity is the mean of those eigenvalues in the static limit, and so needn't be the mean index squared. At 589 nm the three polarisations have indices of 1.95, 2.24 and 3.19, and coefficients 4πk/λ of 5.2, 5.3 and 38 per μm. The principal polarisations aren't all linear here, so their indices differ from those of linear ones, which give the birefringence. The onsets that are given for single polarisations are for linear ones, which needn't be these. Where the polarisations differ much, a real film or powder can be far from their mean, depending on its grains' size and orientation.", "Sunlight (AM1.5G) offers 22.6 mA/cm² above the band gap of 1.70 eV, of which a film 500 nm thick on a mirror, with no reflection at its front, absorbs 17.3. With only the radiative loss of a perfect absorber with that gap, a film's efficiency would be 22.2%. That is as uncertain as the absorption near the edge.", "The shift exceeds the gap that it corrects, so the strength of the absorption near the edge is uncertain. Where that absorption is strong, the index is uncertain too, even at long wavelengths. In a magnet one shift for all transitions is crude, and those within an ion's own shell, which colour many such crystals, are missing. If p, d or f levels of Hg form a band edge, spin–orbit coupling mixes them, which can brighten a weak or forbidden transition, though not one that parity forbids, and can shrink the spread between polarisations.", "The remaining notes are on the crystal's structure and ground state.", "The crystal's strongest bonds, judged by their lengths, formed layers before its relaxation, and now form a three-dimensional network.", "The magnetic order is undecided, since the lowest states are too close to rank with confidence.", "The gap depends on the order: in r²SCAN+rVV10 and on the same k-points, another state, with a net moment of 1.0 μB per formula unit, has a gap that is 0.25 eV narrower.", "The ground state's band edges weren't searched for again with spin–orbit coupling, so its gap with that may be too wide."]}, "run_times": {"this_property": ["HSE06 single point with band energies (28 atoms, 24 k-points, bands at 4 k-points, spin-polarised): 2.2 min on 16 vCPUs (Intel Xeon).", "r²SCAN+rVV10 single point with independent-particle optics (28 atoms, 120 k-points, 244 bands, k·p interpolation between the k-points, spin-polarised): 3.6 min on 16 vCPUs (Intel Xeon).", "r²SCAN+rVV10 single point with independent-particle optics (28 atoms, 120 k-points, 1 k-point for the optics, 53 empty bands, spin-polarised): 3.5 min on 16 vCPUs (Intel Xeon).", "Together these used 2.5 vCPU-hours."]}}